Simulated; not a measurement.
{"material": "amorphous As₄₅Ge₁₅Se₄₀", "family": "infrared chalcogenide glasses", "design": {"base": "As", "second": "Ge", "second_percent": 15, "third": "Se", "third_percent": 40, "fourth": null, "fourth_percent": 0}, "nominal_atomic_percent": {"As": 45.0, "Ge": 15.0, "Se": 40.0}, "method": "One cell of this glass, which learned potentials quenched from the melt and DFT then relaxed. One cell's values scatter about the glass's. The melts were cooled under a load, which was chosen to bring six trial glasses near their measured densities. So fast a quench leaves more disorder than a real glass has, and the composition may really crystallise or unmix. VASP then calculated the cells in r²SCAN+rVV10 at one k-point, without spin. A cell counts as relaxed if no force is over 0.15 eV/Å. A learned potential proposes how the ions follow a strain or a field, and directions in which it slides are pinned. That can leave one cell's modulus a fifth too high. The moduli are Voigt's averages, an upper bound. Neighbours are counted within 0.4 Å of the sum of their covalent radii but not across four-membered rings, and their means are over the atoms. The mean bond length averages each kind of bond's median. The formation energy is from the elements' crystals and molecules, whose runs had their own cutoff and k-meshes, with no correction. The electrons' responses are plain r²SCAN's. The spectrum is of independent electrons on a finer mesh, with the empty bands raised by HSE06's shift. Tauc's line is fitted where α is 100,000 to 400,000 per cm. The index is at 1550 nm, from that spectrum alone. The index leaves out the defects' absorption, below the Tauc gap or under 0.25 eV in r²SCAN. A nearly gapless cell's index can be a fifth from the others'.", "check_against_measurements": {"summary": "Against measurements on chalcogenide films and glasses, this method's mean error, and its root-mean-square error in a change, were: density 3% low and 4% (32 cases, and 1 with no value); Young's modulus 14% low and 20% (32 cases); index 7% high and 11% (18 cases); dielectric constant κ 4% high and 24% (8 cases, and 2 with no value); Tauc gap 22% low and 29% (27 cases). Over amorphous materials of all sorts, they were 1% high and 2% for 50 bond lengths, and 1% high and 13% for 53 coordination numbers. Between like materials the Tauc gap did no better than predicting no change. There were too few cases to judge dielectric constant κ. No formation energy or thermal conductivity was compared.", "properties": {"density": {"bar": "met", "least_change_taken_as_resolved": "10%"}, "Young's modulus": {"bar": "missed, with an error in a change of 20%, against a bar of 13% and 44% for predicting no change", "least_change_taken_as_resolved": "22%"}, "refractive index": {"bar": "missed, with an error in a change of 11%, against a bar of 3.5% and 22% for predicting no change", "least_change_taken_as_resolved": "13%"}, "mean bond length": {"bar": "missed, with an error in a change of 2.7% among films, against a bar of 2% and 22% for predicting no change", "least_change_taken_as_resolved": "4%"}, "mean coordination number": {"bar": "missed, with an error in a change of 13% (15% among films), against a bar of 10% and 69% for predicting no change", "least_change_taken_as_resolved": "17%"}}, "failed": {"Tauc gap, between like materials": "an error in a change of 29%, against a bar of 9% and 24% for predicting no change"}}, "atoms_in_the_cell": {"As": 46, "Ge": 15, "Se": 41}, "density_g_per_cm3": 4.451, "youngs_modulus_gpa": 23.254, "mean_coordination": 2.765, "mean_bond_length_angstrom": 2.439, "formation_energy_ev_per_atom": -0.037, "bulk_modulus_gpa": 16.174, "shear_modulus_gpa": 9.225, "failures": [], "structure_from_the_learned_potential": {"cubic_cell_side_angstrom": 14.234, "positions_angstrom": {"As": [[3.28, 4.48, 10.721], [0.838, 0.007, 13.63], [12.207, 0.394, 5.042], [2.832, 9.843, 3.765], [4.2, 8.553, 13.042], [8.106, 2.123, 11.014], [4.645, 1.678, 1.58], [12.701, 9.277, 12.597], [0.851, 1.773, 10.257], [2.888, 12.844, 13.35], [0.836, 7.693, 10.471], [6.896, 8.588, 11.295], [3.233, 7.606, 2.658], [8.376, 8.647, 8.135], [6.56, 2.89, 2.877], [9.582, 6.639, 5.219], [1.915, 1.926, 12.492], [10.283, 10.067, 7.372], [5.355, 13.669, 2.323], [11.475, 11.423, 12.082], [3.94, 0.503, 12.093], [0.013, 13.483, 7.922], [1.477, 12.737, 6.115], [9.676, 0.787, 4.843], [4.127, 2.69, 9.236], [2.215, 0.391, 4.781], [3.488, 12.265, 1.472], [1.821, 8.546, 13.833], [7.423, 3.245, 13.191], [11.55, 1.165, 8.679], [9.071, 2.898, 6.09], [0.08, 9.159, 5.8], [0.23, 4.532, 0.638], [0.806, 9.746, 11.868], [6.865, 2.103, 6.851], [3.131, 11.234, 7.195], [2.521, 9.101, 6.073], [2.414, 2.99, 7.394], [1.712, 6.447, 12.45], [4.617, 14.071, 4.644], [8.451, 0.085, 8.416], [12.232, 12.374, 0.039], [13.358, 1.436, 7.029], [14.029, 6.617, 1.945], [12.644, 2.862, 1.047], [5.178, 11.807, 5.979]], "Ge": [[3.375, 6.045, 8.835], [7.35, 10.002, 13.32], [5.385, 2.219, 4.94], [7.269, 12.176, 10.528], [10.42, 2.873, 11.393], [10.56, 4.071, 0.498], [12.196, 5.582, 3.187], [4.828, 6.213, 13.698], [9.896, 10.368, 2.061], [10.059, 9.131, 5.05], [1.739, 13.508, 2.648], [6.018, 3.874, 8.278], [13.95, 11.475, 4.968], [12.935, 0.527, 10.649], [5.514, 5.091, 2.307]], "Se": [[3.596, 4.739, 0.889], [9.446, 12.459, 9.632], [5.876, 10.328, 10.034], [13.375, 12.419, 10.961], [11.592, 3.444, 9.417], [13.204, 10.204, 0.532], [5.391, 5.1, 11.656], [1.967, 14.128, 9.254], [9.151, 8.62, 10.419], [10.262, 4.973, 12.546], [13.781, 5.491, 12.778], [2.984, 8.257, 9.552], [11.922, 6.187, 5.456], [5.149, 10.363, 4.102], [10.331, 6.077, 1.769], [11.96, 12.382, 5.901], [6.18, 13.787, 9.169], [8.611, 13.341, 6.177], [11.675, 9.285, 3.271], [6.907, 6.157, 0.678], [5.441, 9.687, 0.517], [8.487, 4.211, 4.253], [11.88, 8.536, 8.312], [13.967, 12.228, 2.748], [12.494, 3.235, 3.383], [9.358, 9.118, 0.074], [3.549, 3.631, 5.337], [5.772, 1.293, 13.677], [7.439, 12.357, 12.886], [8.344, 10.308, 3.861], [5.489, 6.145, 7.752], [9.226, 6.434, 7.568], [1.517, 5.221, 7.587], [1.193, 1.213, 1.438], [1.416, 6.38, 3.702], [13.813, 9.842, 8.046], [11.676, 1.186, 12.547], [10.27, 12.6, 1.458], [8.953, 2.255, 0.553], [4.992, 6.695, 4.004], [7.94, 4.103, 9.693]]}}, "structure_relaxed_by_dft": {"cubic_cell_side_angstrom": 14.261, "positions_angstrom": {"As": [[3.381, 4.437, 10.749], [0.754, 0.321, 13.703], [12.069, 0.344, 4.964], [2.8, 9.793, 3.754], [4.167, 8.598, 13.054], [8.266, 2.214, 11.019], [4.615, 1.695, 1.2], [12.742, 9.257, 12.534], [1.14, 1.441, 10.242], [2.224, 12.542, 13.585], [0.838, 7.621, 10.469], [6.878, 8.677, 11.397], [3.206, 7.532, 2.675], [8.321, 8.811, 8.191], [6.574, 2.783, 2.744], [9.39, 6.874, 5.126], [2.436, 1.663, 12.479], [10.236, 10.227, 7.439], [5.278, 13.72, 2.078], [11.547, 11.451, 12.076], [3.668, 13.86, 11.994], [0.043, 13.717, 7.967], [1.426, 12.863, 6.183], [9.549, 0.632, 4.862], [4.266, 2.632, 9.334], [2.231, 0.389, 4.741], [3.372, 12.231, 1.494], [1.81, 8.523, 13.847], [7.548, 3.26, 13.233], [11.638, 1.136, 8.668], [9.089, 2.814, 6.048], [0.046, 9.232, 5.89], [0.295, 4.615, 0.727], [0.85, 9.715, 11.828], [6.872, 2.037, 6.817], [3.09, 11.339, 7.15], [2.497, 9.149, 6.101], [2.491, 2.817, 7.494], [1.8, 6.436, 12.441], [4.6, 14.091, 4.46], [8.417, 0.184, 8.498], [12.371, 12.309, 0.013], [13.329, 1.435, 6.9], [14.01, 6.696, 1.967], [12.729, 2.942, 1.082], [5.144, 11.933, 5.854]], "Ge": [[3.415, 5.963, 8.832], [7.324, 10.08, 13.443], [5.423, 2.222, 4.871], [7.277, 12.315, 10.709], [10.58, 2.942, 11.397], [10.674, 4.133, 0.464], [12.132, 5.681, 3.194], [4.833, 6.241, 13.654], [9.889, 10.557, 2.092], [9.929, 9.316, 5.102], [1.663, 13.51, 2.658], [6.124, 3.844, 8.286], [13.919, 11.547, 5.039], [13.098, 0.5, 10.627], [5.576, 5.032, 2.228]], "Se": [[3.631, 4.739, 0.838], [9.454, 12.688, 9.876], [5.896, 10.458, 10.153], [13.507, 12.414, 11.06], [11.761, 3.424, 9.4], [13.125, 10.061, 0.538], [5.496, 5.121, 11.647], [2.23, 13.613, 9.895], [9.127, 8.696, 10.457], [10.535, 5.044, 12.526], [13.916, 5.442, 12.827], [2.977, 8.196, 9.518], [11.767, 6.467, 5.389], [5.129, 10.323, 4.113], [10.314, 6.127, 1.719], [11.827, 12.389, 5.834], [6.17, 13.91, 9.339], [8.57, 13.269, 6.361], [11.57, 9.36, 3.32], [6.886, 6.304, 0.667], [5.368, 9.717, 0.563], [8.589, 4.048, 4.143], [11.841, 8.683, 8.388], [13.929, 12.24, 2.779], [12.528, 3.347, 3.415], [9.316, 9.211, 0.173], [3.575, 3.578, 5.412], [5.988, 1.44, 13.482], [7.415, 12.431, 13.081], [8.335, 10.694, 3.872], [5.492, 6.075, 7.683], [9.018, 6.582, 7.47], [1.516, 5.004, 7.704], [1.259, 1.293, 1.574], [1.347, 6.382, 3.748], [13.804, 9.942, 8.157], [11.804, 1.232, 12.525], [10.421, 12.739, 1.419], [9.155, 2.299, 0.527], [4.984, 6.583, 3.984], [8.095, 4.168, 9.618]]}}, "run_times": ["melt and quench on a learned NEP in LAMMPS, and an anneal on PET-MAD-S 1.6, 6 runs (98 to 102 atoms): 1,048 to 1,536 s each on 4 vCPUs (AMD EPYC).", "r²SCAN+rVV10 relaxation in VASP, 6 runs (98 to 102 atoms): 406 to 5,325 s each on 16 vCPUs (AMD EPYC, Intel Xeon).", "r²SCAN response to a field in VASP, 4 runs (98 to 102 atoms): 1,101 to 2,363 s each on 16 vCPUs (AMD EPYC, Intel Xeon).", "r²SCAN+rVV10 force constants in VASP, 4 runs (98 to 102 atoms): 453 to 877 s each on 16 vCPUs (AMD EPYC).", "r²SCAN+rVV10 elastic constants in VASP, 6 runs (98 to 102 atoms): 845 to 1,215 s each on 16 vCPUs (AMD EPYC, Intel Xeon).", "HSE06 levels in VASP, 4 runs (98 to 102 atoms): 141 to 277 s each on 16 vCPUs (AMD EPYC, Intel Xeon).", "r²SCAN optical spectrum in VASP, 4 runs (98 to 102 atoms): 342 to 620 s each on 16 vCPUs (AMD EPYC, Intel Xeon)."]}